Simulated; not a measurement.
{"formula": "Na2Mn(AsO4)(CO3)", "space_group": "P2_1/m", "property": "magnetic ground state among collinear orders", "method": {"name": "r²SCAN+U (U = 1.7 eV on Mn)", "program": "dft", "known_error": "On oxides and halides with a U in our tests, it told rightly whether a magnet has a net moment or is an antiferromagnet in 158 of 184, missed measured ordered moments by 0.3 μB on average, and gave an order to 10 of 11 that really have none. Its competing phases and elements may have used any of our builds. Put on one zero, their energies agreed within 0.13 meV per atom in nine of ten, but about one magnetic run in fifty ended in another state."}, "notes": ["The moments are spins alone, and a site's is that within a sphere whose radius is about 0.4 of its atom's shortest bond.", "A label such as O1 counts that element's sites, in the structure's order.", "In our tests on oxides, the gap in r²SCAN with a U missed measured ones by 0.5 eV on average, and was about as often too wide as too narrow."], "caution": "Some of these results are doubtful; see the notes after them.", "values": {"magnetic_order": "ferromagnetic", "kind_of_order_is_decided_in_this_method": false, "net_moment_μB_per_formula_unit": 4.0, "magnetisation_T": 0.29, "site_moments_μB": {"Mn": 3.42, "O1": 0.04, "O5": -0.06}, "list_of_orders": [{"order": "spins opposed in all of the Mn–Mn pairs at 4.93 Å, none at 5.15 Å and all at 7.55 Å", "energy_meV_per_magnetic_atom": -0.7}, {"order": "spins opposed in all of the Mn–Mn pairs at 4.93 Å, none at 5.15 Å and none at 7.55 Å", "energy_meV_per_magnetic_atom": -0.7}, {"order": "spins opposed in none of the Mn–Mn pairs at 4.93 Å, none at 5.15 Å and all at 7.55 Å", "energy_meV_per_magnetic_atom": 0.0}, {"order": "parallel spins", "energy_meV_per_magnetic_atom": 0}]}, "structure": {"cell": {"a": 5.302, "b": 6.618, "c": 9.078, "beta": 90.5}, "sites": [["Na", "4f", 0.2179, 0.0012, 0.2787], ["Mn", "2e", 0.772, 0.25, 0.1494], ["C", "2e", 0.7034, 0.25, 0.4246], ["As", "2e", 0.3017, 0.25, 0.929], ["O", "2e", 0.165, 0.25, 0.0942], ["O", "2e", 0.5032, 0.25, 0.3451], ["O", "2e", 0.624, 0.25, 0.9539], ["O", "2e", 0.7133, 0.25, 0.5617], ["O", "2e", 0.9147, 0.25, 0.3469], ["O", "4f", 0.2216, 0.0474, 0.8269]], "relaxed_in": "r²SCAN+U (U = 1.7 eV on Mn)", "starting_structure": "a calculated one from the Materials Project"}, "ground_state": {"method": "r²SCAN+U", "program": "dft", "energy_above_hull_meV_per_atom": 0}, "notes_on_the_results": {"notes": ["By their coarse meshes of k-points, the list's energies can be several meV off.", "The magnetic order is undecided, since the lowest states are too close to rank with confidence. One of them has opposed spins and no net moment, and the values are for another.", "No state is clearly lower than this one, of those found from 11 collinear starts. The list's distances and energies, per Mn, are from rougher runs with fewer k-points, on the structure relaxed from parallel spins. With the full k-points, and relaxed only where that promised a gain, the best other state lies 0.7 meV per Mn lower. That is so slight that parallel spins are shown by convention. In the rougher runs, an opposed order at +0.3 meV per Mn has a gap in r²SCAN+U that is 0.19 eV wider than parallel spins'. The list leaves out further states, from +0.3 up.", "The electrons with a U may settle in several states, and this is the lowest that a search found in this cell."]}}